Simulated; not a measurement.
{"series": "Cd on Si's site in different crystals, at a charge of +1, as a scatterer of heat", "what_changes": "the host, in order of its own conductivity", "about": "These values are gathered from the members' own records, and the series may have further members that aren't given here. A pair of members is compared in the methods that have both. The methods disagree on it if two put it in opposite orders, each by more than any stated margin, and it's otherwise too close to tell if one is within that margin. Signs are counted likewise. A percentage is null where the mean size is within the margin. Agreement between methods doesn't show that they're right.", "quantities": [{"quantity": "the thermal resistivity that 1e20 defects per cm³ add at 300 K, in m K/kW", "methods_and_checks": ["Each value is from VASP's force constants in that method, our T-matrix for one defect, and phono3py's Boltzmann equation, with our own sum over the three lowest branches. HSE06 and PBEsol take part of their force constants from r²SCAN, so the three aren't independent. Scattering by free carriers is left out, and for dopants that give them the measured added resistivity is typically four times r²SCAN's. For other impurities r²SCAN's is typically off by a factor of 1.6, either way. Both missed our pass mark of 1.5. Defects nearly always lower the conductivity, so the tally of signs says little here."], "members": [{"member": "4H-SiC", "note": "It's at 2b (0.3333, 0.6667, 0.25).", "r²SCAN": 4.45, "HSE06": 4.43, "PBEsol": 4.79}, {"member": "3C-SiC", "r²SCAN": 3.68, "HSE06": 3.68, "PBEsol": 4.03}], "agreement": {"all methods": {"on_each_member's_sign": {"agree": 2, "disagree": 0}, "on_each_pair's_order": {"agree": 1, "disagree": 0}}, "HSE06 against r²SCAN": {"on_each_member's_sign": {"agree": 2, "disagree": 0}, "on_each_pair's_order": {"agree": 1, "disagree": 0}, "mean_difference": -0.01, "mean_absolute_difference_as_percent_of_the_mean_size": 0.2, "mean_absolute_difference_in_changes_between_members_as_percent_of_their_mean_size": 2.6}, "PBEsol against r²SCAN": {"on_each_member's_sign": {"agree": 2, "disagree": 0}, "on_each_pair's_order": {"agree": 1, "disagree": 0}, "mean_difference": 0.345, "mean_absolute_difference_as_percent_of_the_mean_size": 8.5, "mean_absolute_difference_in_changes_between_members_as_percent_of_their_mean_size": 1.3}}}, {"quantity": "the fall in the conductivity, as a mean over directions, at 300 K with 1e20 defects per cm³, in per cent", "methods_and_checks": ["Each value is from VASP's force constants in that method, our T-matrix for one defect, and phono3py's Boltzmann equation, with our own sum over the three lowest branches. HSE06 and PBEsol take part of their force constants from r²SCAN, so the three aren't independent. Scattering by free carriers is left out, and for dopants that give them the measured added resistivity is typically four times r²SCAN's. For other impurities r²SCAN's is typically off by a factor of 1.6, either way. Both missed our pass mark of 1.5. Defects nearly always lower the conductivity, so the tally of signs says little here."], "members": [{"member": "4H-SiC", "note": "It's at 2b (0.3333, 0.6667, 0.25).", "r²SCAN": 64.7, "HSE06": 66.8, "PBEsol": 66.5}, {"member": "3C-SiC", "r²SCAN": 63.7, "HSE06": 65.6, "PBEsol": 65.1}], "agreement": {"margin": 1.0, "all methods": {"on_each_member's_sign": {"agree": 2, "disagree": 0}, "on_each_pair's_order": {"agree": 0, "disagree": 0, "too_close_to_tell": 1}}, "HSE06 against r²SCAN": {"on_each_member's_sign": {"agree": 2, "disagree": 0}, "on_each_pair's_order": {"agree": 0, "disagree": 0, "too_close_to_tell": 1}, "mean_difference": 2.0, "mean_absolute_difference_as_percent_of_the_mean_size": 3.1, "mean_absolute_difference_in_changes_between_members_as_percent_of_their_mean_size": null}, "PBEsol against r²SCAN": {"on_each_member's_sign": {"agree": 2, "disagree": 0}, "on_each_pair's_order": {"agree": 0, "disagree": 0, "too_close_to_tell": 1}, "mean_difference": 1.6, "mean_absolute_difference_as_percent_of_the_mean_size": 2.5, "mean_absolute_difference_in_changes_between_members_as_percent_of_their_mean_size": null}}}, {"quantity": "the guest's mean stiffness against being moved alone, as a change in per cent from that of the atom that it replaces", "methods_and_checks": ["Each value is from VASP's force constants in that method, our T-matrix for one defect, and phono3py's Boltzmann equation, with our own sum over the three lowest branches. HSE06 and PBEsol take part of their force constants from r²SCAN, so the three aren't independent. Scattering by free carriers is left out, and for dopants that give them the measured added resistivity is typically four times r²SCAN's. For other impurities r²SCAN's is typically off by a factor of 1.6, either way. Both missed our pass mark of 1.5."], "members": [{"member": "4H-SiC", "note": "It's at 2b (0.3333, 0.6667, 0.25).", "r²SCAN": -52.0, "HSE06": -53.0, "PBEsol": -50.0}, {"member": "3C-SiC", "r²SCAN": -53.0, "HSE06": -53.0, "PBEsol": -50.0}], "agreement": {"margin": 2.0, "all methods": {"on_each_member's_sign": {"agree": 2, "disagree": 0}, "on_each_pair's_order": {"agree": 0, "disagree": 0, "too_close_to_tell": 1}}, "HSE06 against r²SCAN": {"on_each_member's_sign": {"agree": 2, "disagree": 0}, "on_each_pair's_order": {"agree": 0, "disagree": 0, "too_close_to_tell": 1}, "mean_difference": -0.5, "mean_absolute_difference_as_percent_of_the_mean_size": 1.0, "mean_absolute_difference_in_changes_between_members_as_percent_of_their_mean_size": null}, "PBEsol against r²SCAN": {"on_each_member's_sign": {"agree": 2, "disagree": 0}, "on_each_pair's_order": {"agree": 0, "disagree": 0, "too_close_to_tell": 1}, "mean_difference": 2.5, "mean_absolute_difference_as_percent_of_the_mean_size": 4.8, "mean_absolute_difference_in_changes_between_members_as_percent_of_their_mean_size": null}}}]}